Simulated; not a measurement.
{"formula": "CoGe2", "space_group": "Pnnm", "property": "orbital make-up of the electronic states", "method": {"name": "r²SCAN, with Löwdin's projections of the states", "program": "our DFT code", "known_error": "In our tests on 61 crystals, our DFT code and VASP agreed within 0.05 eV on a centre and 1 point on a share nine times in ten, but another choice of orbitals often changes a share by 10 to 60% of itself, and typically moves a centre by 0.1 eV, or by 0.3 for an early metal's d and 0.7 for a metal's p."}, "notes": ["Our DFT code projects the states on free atoms' orbitals, made orthogonal by Löwdin's method, and our own script averages over energy, so counts and shares are approximate.", "A shell's centre is the mean energy of the middle 80% of its filled states, over all its element's atoms, and its marks are the means around their 10% and 90% points. Its count includes its share of the bonds, so a formally empty shell has one too.", "Energies are from the Fermi level, and states are counted down to −12 eV, or −17 for Ge 4s and Ge 4p. A shell may have gaps between its marks, so its centre is a mean and needn't be a level. Weight in a distant band can pull a mark far out, and the centre too.", "Densities of states are of both spins, and are converged to about 5%, except beside narrow peaks and in dips. Those at the Fermi level are averaged over about 0.1 eV, so beside a steep edge they take in its tail.", "The rest of the states lies in shells that aren't named, such as most elements' outer s, or in no orbital, as between the atoms. Most metals' empty p shells aren't projected on, so their neighbours' counts and shares take in part of that weight.", "The remaining notes are on the crystal's structure and ground state.", "r²SCAN puts the magnetic metals Cr, Fe and Co too low in energy beside many of their compounds, so one that has been made can seem unstable, most of all where that element is among its competing phases.", "r²SCAN can give a metal moments that are too large, or that the real one lacks, and can choose the wrong order."], "caution": "The crystal's structure or ground state is in some doubt; see the notes after the results.", "values": {"filled_shells": {"Co 3d": {"electrons_per_atom": 7.9, "centre_eV": -2.35, "lower_mark_eV": -4.2, "upper_mark_eV": -1.2}, "Ge 4s": {"electrons_per_atom": 1.5, "centre_eV": -8.6, "lower_mark_eV": -11.7, "upper_mark_eV": -3.5}, "Ge 4p": {"electrons_per_atom": 2.6, "centre_eV": -3.88, "lower_mark_eV": -9.3, "upper_mark_eV": -1.2}}, "states_at_the_fermi_level_per_eV_per_atom": 0.24, "mean_states_per_eV_per_atom_in_ranges_from_the_fermi_level": {"−1.5 to 0 eV": 0.6, "−0.3 to 0 eV": 0.17, "0 to 0.3 eV": 0.43, "0 to 1.5 eV": 0.46}, "shares_at_the_fermi_level_percent": {"Ge 4p": 44, "Co 3d": 41, "Ge 4s": 10, "the rest": 4}, "states_at_the_fermi_level_per_eV_per_atom_of_its_element": {"Co 3d": 0.29, "Ge 4s": 0.035, "Ge 4p": 0.16}}, "structure": {"cell": {"a": 5.366, "b": 5.843, "c": 2.952}, "sites": [["Co", "2a", 0, 0, 0], ["Ge", "4g", 0.3894, 0.1997, 0]], "relaxed_in": "r²SCAN", "starting_structure": "a calculated one from the Alexandria database"}, "ground_state": {"method": "r²SCAN", "program": "our DFT code", "energy_above_hull_meV_per_atom": 144, "magnetic_order": "ferromagnetic"}, "notes_on_the_results": {"notes": ["Within 1.5 eV of the Fermi level the density of states, per eV and atom and averaged over about 0.1 eV, is highest (1.76) at −1.30 eV. Within 1.5 eV of the Fermi level it is lowest (0.16) at −0.20 eV.", "The remaining notes are on the crystal's structure and ground state.", "Another structure of this formula, one from the Materials Project in space group Cmce, lies 84 meV per atom below the crystal."]}, "run_times": {"this_property": ["Our DFT code, r²SCAN single point with density of states (6 atoms, 504 k-points, 2,904-point k-mesh for the density of states, spin-polarised): 35 s on 16 vCPUs (Intel Xeon)."]}}